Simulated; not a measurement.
{"formula": "SrIr2Si2", "space_group": "P4/nmm", "property": "orbital make-up of the electronic states", "method": {"name": "r²SCAN, with Löwdin's projections of the states", "program": "our DFT code", "known_error": "In our tests on 61 crystals, our DFT code and VASP agreed within 0.05 eV on a centre and 1 point on a share nine times in ten, but another choice of orbitals often changes a share by 10 to 60% of itself, and typically moves a centre by 0.1 eV, or by 0.3 for an early metal's d and 0.7 for a metal's p."}, "notes": ["Our DFT code projects the states on free atoms' orbitals, made orthogonal by Löwdin's method, and our own script averages over energy, so counts and shares are approximate.", "A shell's centre is the mean energy of the middle 80% of its filled states, over all its element's atoms, and its marks are the means around their 10% and 90% points. Its count includes its share of the bonds, so a formally empty shell has one too.", "Energies are from the Fermi level, and states are counted down to −12 eV, or −17 for Si 3p. A shell may have gaps between its marks, so its centre is a mean and needn't be a level. Weight in a distant band can pull a mark far out, and the centre too.", "Densities of states are of both spins, and are converged to about 5%, except beside narrow peaks and in dips. Those at the Fermi level are averaged over about 0.1 eV, so beside a steep edge they take in its tail.", "The rest of the states lies in shells that aren't named, such as most elements' outer s, or in no orbital, as between the atoms. Most metals' empty p shells aren't projected on, so their neighbours' counts and shares take in part of that weight.", "The empty d shell of Sr is projected on for the shares, and not for the counts.", "The d shell of Sr is wide enough to take in part of the neighbours' states, so its weight at the Fermi level can be too high.", "These states are calculated without spin–orbit coupling, which would split Ir 5d."], "values": {"filled_shells": {"Ir 5d": {"electrons_per_atom": 8.2, "centre_eV": -3.35, "lower_mark_eV": -5.8, "upper_mark_eV": -1.5}, "Si 3p": {"electrons_per_atom": 2.8, "centre_eV": -4.15, "lower_mark_eV": -6.9, "upper_mark_eV": -0.8}}, "states_at_the_fermi_level_per_eV_per_atom": 0.4, "mean_states_per_eV_per_atom_in_ranges_from_the_fermi_level": {"−1.5 to 0 eV": 0.39, "−0.3 to 0 eV": 0.38, "0 to 0.3 eV": 0.51, "0 to 1.5 eV": 0.46}, "shares_at_the_fermi_level_percent": {"Ir 5d": 36, "Si 3p": 32, "Sr 4d": 17, "the rest": 15}, "states_at_the_fermi_level_per_eV_per_atom_of_its_element": {"Sr 4d": 0.35, "Ir 5d": 0.37, "Si 3p": 0.32}}, "structure": {"origin_choice": 2, "cell": {"a": 4.173, "c": 10.113}, "sites": [["Sr", "2c", 0.25, 0.25, 0.2522], ["Ir", "2a", 0.75, 0.25, 0], ["Ir", "2c", 0.25, 0.25, 0.6243], ["Si", "2b", 0.75, 0.25, 0.5], ["Si", "2c", 0.25, 0.25, 0.8774]], "relaxed_in": "r²SCAN", "starting_structure": "a calculated one from the Alexandria database"}, "ground_state": {"method": "r²SCAN", "program": "our DFT code", "energy_above_hull_meV_per_atom": 81, "magnetic_order": "none"}, "notes_on_the_results": {"notes": ["Within 1.5 eV of the Fermi level the density of states, per eV and atom and averaged over about 0.1 eV, is highest (0.58) at +1.15 eV. Within 1.5 eV of the Fermi level it is lowest (0.33) at +0.75 eV.", "The remaining notes are on the crystal's structure and ground state.", "The crystal lies 81 meV per atom above another structure of this formula, one built by analogy with a form of BaIr₂Si₂, in space group P2_1/c."]}, "run_times": {"this_property": ["Our DFT code, r²SCAN single point with density of states, 2 runs (10 atoms, 324 k-points, 1,792-point k-mesh for the density of states): 16 to 20 s each on 16 vCPUs (Intel Xeon).", "Of these, the runs added for the analysis of the shells (methods run: r²SCAN) used 4.3 vCPU-minutes.", "Of these, the runs added for the analysis of the Fermi level (methods run: r²SCAN) used 5.3 vCPU-minutes.", "A calculation may also rest on runs that weren't added for it."]}}